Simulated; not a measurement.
{"formula": "Au2GaSn", "space_group": "Pmmn", "property": "Mössbauer parameters", "of": {"nucleus": "119Sn"}, "method": {"name": "r²SCAN", "program": "dft", "known_error": "In our tests its isomer shifts missed 27 measured ones by 0.12 mm/s on average, and its splittings were typically a quarter off, and too large for tin(II)."}, "notes": ["The parameters are for atoms at rest. Velocities are for the γ ray of 23.87 keV. The splitting has the sign of eQVzz, for the excited level's tabulated quadrupole moment Q of −132 mb (Stone, IAEA, INDC(NDS)-0833, 2021).", "The isomer shift is against CaSnO₃ or SnO₂, from the density at the nucleus by a straight line that is fitted to the measured shifts of 27 sites. How well it ranks similar crystals hasn't been tested.", "Spin–orbit coupling is left out, which can move the gradients at and beside Au and Sn. In our tests it moved some heavy elements' by next to nothing, and Bi's in Bi₂Se₃ by over half.", "Where the asymmetry is near 1, the signs and Vzz's axis say little."], "structure": {"origin_choice": 2, "cell": {"a": 4.12, "b": 5.641, "c": 7.146}, "sites": [["Au", "4e", 0.25, 0.5038, 0.2289], ["Ga", "2a", 0.25, 0.25, 0.9169], ["Sn", "2b", 0.25, 0.75, 0.5845]], "relaxed_in": "r²SCAN", "starting_structure": "a calculated one from the Alexandria database"}, "values": {"sites": {"Sn": {"isomer_shift_mm_per_s": 2.34, "quadrupole_splitting_mm_per_s": 0.16, "Vzz_1e21_V_per_m2": -1.79, "asymmetry": 0.81, "Vzz_axis": "along b"}}}, "ground_state": {"method": "r²SCAN", "program": "dft", "energy_above_hull_meV_per_atom": 23, "magnetic_order": "none"}, "notes_on_the_results": {"notes": ["At Sn, a coarser mesh of k-points changes the quadrupole splitting by 0.02 mm/s.", "By Löwdin's projections, Sn's valence shell holds 1.68 s and 2.62 p electrons, of which the p orbital along the axis of Vzz holds 0.89 electrons, and the two across it 0.86 each on average. These counts move charge from anions to cations, so they compare only between sites with like neighbours, and to about 0.03 electron. In our tests an imbalance of under 0.2 electron followed the gradient poorly. In a few test crystals an s electron was worth about +3.6 mm/s of shift, and a p electron −0.4."]}, "run_times": {"this_property": ["r²SCAN single point with electric field gradients, 2 runs (8 atoms): 13 s (1,056 k-points) and 20 s (2,240 k-points) on 16 vCPUs (AMD EPYC).", "r²SCAN single point (8 atoms, 540 k-points): 30 s on 4 vCPUs (AMD EPYC).", "Together these used 11 vCPU-minutes."]}}